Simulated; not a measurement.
{"formula": "YPdPtSn", "space_group": "F-43m", "property": "Bader charges", "method": {"name": "r²SCAN, with Bader's analysis of the density", "program": "our DFT code", "known_error": "In our tests on over 100 crystals, our DFT code's and VASP's mean charges of an element differed by 0.01 e in the median, and by about 0.3 e at most, in perchlorates, where our DFT code's match a calculation with all the electrons."}, "notes": ["A Bader charge is not an oxidation state: in a salt it's usually smaller, and in an alloy it also counts how the atoms share the space.", "Our own script averages the atoms' charges, and gives any maximum of the density on a bond between two like atoms of a non-metal or metalloid to those atoms.", "Electrons between the atoms, as in an electride, count as an atom's unless the density has a maximum there.", "The values leave out spin–orbit coupling."], "values": {"mean_charges_e": {"Y": 1.75, "Pd": -0.72, "Pt": -1.36, "Sn": 0.32}, "mean_basin_volumes_Å3": {"Y": 13.6, "Pd": 19.9, "Pt": 24.0, "Sn": 19.7}}, "structure": {"cell": {"a": 6.76}, "sites": [["Y", "4a", 0, 0, 0], ["Pd", "4c", 0.25, 0.25, 0.25], ["Pt", "4d", 0.75, 0.75, 0.75], ["Sn", "4b", 0.5, 0.5, 0.5]], "relaxed_in": "r²SCAN", "starting_structure": "a calculated one from the Alexandria database"}, "ground_state": {"method": "r²SCAN", "program": "our DFT code", "energy_above_hull_meV_per_atom": 73, "magnetic_order": "none"}, "run_times": {"this_property": ["Our DFT code, r²SCAN single point with Bader charges (4 atoms, 14×14×14 k-mesh): 13 s on 4 vCPUs (AMD EPYC)."]}}